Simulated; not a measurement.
{"formula": "GdTaO4", "space_group": "P2/c", "property": "infrared spectrum", "method": {"name": "PBEsol, from the harmonic vibrations at Γ and the Born charges", "program": "dft", "known_error": "In our tests of r²SCAN on 200 measured infrared and Raman lines of 41 crystals, half of the frequencies were within 1.6% and nine in ten within 7%, soft ones worst, but no intensity was compared with a measurement; none of those tests was in PBEsol."}, "notes": ["By symmetry, the optical modes are 8Ag + 10Bg, seen in Raman spectra alone; and 7Au + 8Bu, seen in infrared spectra alone.", "The lines are at their harmonic, transverse frequencies. Stability away from Γ wasn't calculated. Only some are described one by one, mostly the strongest. Intensities are areas, averaged over directions and for a mole of the formula as it's written. A relative one has the largest as 100, and is null where symmetry forbids the line. Brackets give the direction of the field that is absorbed. Only the main shares of the kinetic energy are given. A line with no motion named may still stretch bonds.", "The values leave out spin–orbit coupling.", "The remaining notes are on the crystal's structure and ground state.", "In a wide-gap oxide of Ti, V, Nb, Ta, Mo or W, the gap in r²SCAN is typically 0 to 15% below the measured edge of absorption, by our tests.", "r²SCAN can choose the wrong magnetic order, or give one to a crystal that really has none."], "caution": "Some of these results are doubtful; see the notes after them.", "values": {"infrared_active_lines": 15, "strongest_line_cm-1": 639, "its_intensity_km_per_mol": 1210, "total_intensity_km_per_mol": 6151, "highest_polar_longitudinal_frequency_cm-1": 810, "lines": [{"frequency_cm-1": 106, "symmetry": "Bg", "relative_intensity": null, "raman_active": true, "kinetic_energy": "Gd 56%, Ta 41%"}, {"frequency_cm-1": 192, "symmetry": "Bu (⊥ b)", "relative_intensity": 22, "raman_active": false, "kinetic_energy": "O 90%"}, {"frequency_cm-1": 260, "symmetry": "Au (∥ b)", "relative_intensity": 23, "raman_active": false, "kinetic_energy": "O 95%"}, {"frequency_cm-1": 301, "symmetry": "Bu (⊥ b)", "relative_intensity": 70, "raman_active": false, "kinetic_energy": "O 82%, Ta 16%", "motion": "stretches Ta–O"}, {"frequency_cm-1": 364, "symmetry": "Au (∥ b)", "relative_intensity": 59, "raman_active": false, "kinetic_energy": "O 92%"}, {"frequency_cm-1": 393, "symmetry": "Bu (⊥ b)", "relative_intensity": 45, "raman_active": false, "kinetic_energy": "O 95%"}, {"frequency_cm-1": 518, "symmetry": "Bu (⊥ b)", "relative_intensity": 87, "raman_active": false, "kinetic_energy": "O 90%", "motion": "stretches Ta–O"}, {"frequency_cm-1": 594, "symmetry": "Au (∥ b)", "relative_intensity": 52, "raman_active": false, "kinetic_energy": "O 96%", "motion": "stretches Ta–O"}, {"frequency_cm-1": 639, "symmetry": "Bu (⊥ b)", "relative_intensity": 100, "raman_active": false, "kinetic_energy": "O 92%", "motion": "stretches Ta–O"}, {"frequency_cm-1": 792, "symmetry": "Ag", "relative_intensity": null, "raman_active": true, "kinetic_energy": "O 97%", "motion": "stretches Ta–O"}], "all_absorbing_lines_cm-1": [137, 138, 162, 192, 259, 260, 301, 312, 364, 393, 518, 521, 594, 639, 776], "their_relative_intensities": [4, 4, 20, 22, 2, 23, 70, 2, 59, 45, 87, 5, 52, 100, 13]}, "structure": {"cell": {"a": 5.167, "b": 5.514, "c": 5.356, "beta": 96.68}, "sites": [["Gd", "2e", 0, 0.2342, 0.25], ["Ta", "2f", 0.5, 0.6914, 0.25], ["O", "4g", 0.2534, 0.0876, 0.604], ["O", "4g", 0.2713, 0.437, 0.9921]], "relaxed_in": "r²SCAN", "starting_structure": "a calculated one from the Materials Project"}, "ground_state": {"method": "r²SCAN", "program": "dft", "energy_above_hull_meV_per_atom": 0, "magnetic_order": "antiferromagnetic"}, "notes_on_the_results": {"notes": ["Perturbation theory here doesn't take r²SCAN with spin, so the crystal was relaxed again in PBEsol. These results are for that crystal, and the structure that is given is the one from which it began. The new cell is 1.6% smaller, and its gap on the k-mesh is 3.59 eV.", "The second strongest line, at 518 cm⁻¹, is 87% as strong as the strongest, so a small error could make them change places.", "The Born charges, as means over directions and each element's atoms, are 4.33 for Gd, 5.60 for Ta and −2.48 for O."]}, "run_times": {"this_property": ["PBEsol single point, 2 runs (12 atoms, spin-polarised): 11 s (60 k-points) and 34 s (280 k-points) on 4 vCPUs (AMD EPYC).", "PBEsol relaxation (12 atoms, 60 k-points, spin-polarised, 9 steps): 66 s on 4 vCPUs (AMD EPYC).", "PBEsol single point with band energies, 3 runs (12 atoms, 280 k-points, spin-polarised): from 13 s (bands at 20 k-points) to 26 s (bands at 10 k-points) on 16 vCPUs (AMD EPYC), summing to 59 s.", "PBEsol DFPT Γ-point phonons, permittivity and Born charges with their ground state (12 atoms, 72 k-points, 288-point k-mesh for the field's response in a reduced basis, spin-polarised): 3.4 min on 16 vCPUs (AMD EPYC).", "Together these used 77 vCPU-minutes."]}}